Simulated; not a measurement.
{"formula": "Ba4As2O", "space_group": "P2_1/m", "property": "refractive index and optical absorption", "method": {"name": "r²SCAN+rVV10 by independent particles, moved to HSE06's gap, without excitons, local fields, phonons or spin–orbit coupling", "program": "dft", "known_error": "In our tests on 54 crystals with direct gaps over 1.2 eV, it missed the refractive index measured below the gap by 3% on average, while Abbe numbers were about a quarter too high, and absorption near the edge was often only half the measured."}, "notes": ["The onsets share the error of HSE06's gap. In our tests on 150 semiconductors to which it gave 1 to 4 eV, HSE06 missed the measured gap by 0.3 eV on average, and was up to about 1 eV too narrow in ionic ones."], "caution": "The crystal's structure or ground state is in some doubt; see the notes after the results.", "values": {"refractive_index_at_long_wavelengths": 2.79, "electronic_permittivity": 7.77, "refractive_index_at_589_nm": 3.56, "refractive_index_at_589_nm_by_polarisation": {"along b": 3.29, "at 8° from c": 3.37, "nearly perpendicular to the bc plane": 4.01}, "birefringence_at_long_wavelengths": 0.146, "birefringence_at_589_nm": 0.719, "abbe_number": null, "onset_of_direct_absorption_at_1_per_μm_eV": 1.42, "onset_above_band_gap_eV": 0.25, "onset_of_direct_absorption_at_10_per_μm_eV": 1.95, "direct_absorption_at_589_nm_per_μm": 19, "efficiency_of_an_ideal_solar_cell_0.5_μm_thick_by_direct_absorption_percent": 25.8}, "structure": {"cell": {"a": 7.337, "b": 7.244, "c": 9.531, "beta": 109.33}, "sites": [["Ba", "2e", 0.0663, 0.25, 0.3636], ["Ba", "2e", 0.0843, 0.25, 0.9248], ["Ba", "4f", 0.4991, 0.0017, 0.2566], ["As", "2e", 0.7176, 0.25, 0.051], ["As", "2e", 0.7704, 0.25, 0.5706], ["O", "2e", 0.2692, 0.25, 0.1978]], "relaxed_in": "r²SCAN+rVV10", "starting_structure": "a calculated one from the Alexandria database"}, "ground_state": {"method": "r²SCAN+rVV10", "program": "dft", "energy_above_hull_meV_per_atom": 69, "magnetic_order": "none"}, "notes_on_the_results": {"notes": ["Every transition is moved up by 0.25 eV, which makes the least direct gap 1.25 eV, as in HSE06. The band gap in HSE06 is 1.17 eV, and without phonons nothing is absorbed between the two.", "The transition across r²SCAN+rVV10's least direct gap, at Γ, is weak: its Kane energy 2|p|²/m is 0.27 eV, as a mean over polarisations. The first transition at that point whose mean Kane energy is 1 eV or more lies 0.36 eV higher.", "Some polarisation reaches 1 per μm at 1.39 eV, and at 1.61 eV all of them do, a spread of 0.22 eV. The first polarisation lies at 7° from c and the last along b, 90° apart.", "Up to 8 eV, the mean ε₂, smoothed by 0.1 eV, has peaks of 9.9 at 3.1 eV and 6.2 at 4.8 eV.", "Light of 589 nm lies above the direct gap, so the index there is the real part of a complex one, which we haven't tested and which can change fast with the wavelength. The mean index doesn't rise from 656 nm to 486, where it is 3.41 and 3.25, so it has no Abbe number.", "Sunlight (AM1.5G) offers 41.7 mA/cm² above the band gap of 1.17 eV, of which a film 500 nm thick on a mirror, with no reflection at its front, absorbs 32.3 by direct transitions. With only the radiative loss of a perfect absorber with that gap, a film's efficiency would be 25.8%.", "The remaining notes are on the crystal's structure and ground state.", "The crystal lies 69 meV per atom above another structure of this formula, one built by analogy with a form of Ba₄Bi₂O, in space group I4mm.", "Another structure of this formula, one from the Materials Project in space group I4/mmm, lies 66 meV per atom below the crystal.", "At its size, the gap in r²SCAN+rVV10 is typically 20 to 40% too narrow, by our tests, and can be under half the real one."]}, "run_times": {"this_property": ["HSE06 single point with band energies (14 atoms, 36 k-points, bands at 8 k-points): 39 s on 32 vCPUs (Intel Xeon).", "r²SCAN+rVV10 single point with independent-particle optics (14 atoms, 72 k-points, 36-point k-mesh for the optics, 198 bands, k·p interpolation between the k-points): 20 s on 16 vCPUs (AMD EPYC).", "r²SCAN+rVV10 single point with independent-particle optics (14 atoms, 72 k-points, 1 k-point for the optics, 64 empty bands): 47 s on 16 vCPUs (Intel Xeon).", "Together these used 39 vCPU-minutes."]}}